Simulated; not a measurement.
{"film": "amorphous In–Ga–Zn oxide (In:Ga:Zn = 2:1:3)", "defect": "one F in place of an O", "series": "F atoms in place of O in amorphous In–Ga–Zn oxide (In:Ga:Zn = 2:1:3), from site to site", "method": "Plane-wave PAW DFT in our DFT code, at the one k-point (¼, ¼, ¼) and at the film's own fixed lattice. r²SCAN found the structures, with the middle of a smooth cutoff at 330 eV in the searches and then at 540 eV. HSE06, DD-PBE0 and HISS are single points at those structures, at 510 eV. DD-PBE0 has 1/ε∞ = 0.26 of exact exchange, by the film's calculated ε∞, and HISS is a double range-separated hybrid. An even number of electrons was relaxed without spin, and then tested for a lower magnetic state in r²SCAN, but not in the hybrids. \"HSE06, relaxed\" is no single point, but has each structure converged again in HSE06. At each charge DFT relaxed starting structures about the site. Where a first round of those gave a form of the wanted sort, with an even number of electrons, a learned potential proposed more. The lowest form of that sort was taken, which needn't be the lowest in the cell. Where hops were searched, it then settled, step by step, into any lower minimum that it reaches with its charge kept, either over less than 0.2 eV or, if that minimum is no hop away, by a way no higher than its lowest hop. The film wasn't annealed about it. At +1 it's the ion F⁻ at the chosen O's site, or within 2.5 Å of it. At −1, r²SCAN searched for a form that traps two further electrons on metals, of which one lies within 4.2 Å of that site or of the ion. Where there is none, or the level (+1/−1) lies over the conduction edge, it's a shallow donor as far as this search shows, and any such trap is at most metastable. Its starts had the ion at or beside its site, so that form and level are for an ion that has had no time to diffuse away. Parting into a neutral vacancy and a distant ion is often lower, and is estimated apart, where both were calculated. That adds the vacancy's formation energy to that of the added ion that is its cell's lowest in r²SCAN, with no interaction or barrier. Charge 0 wasn't searched, since all three traps of one electron that we tested gave it to the band in a larger cell. A formation energy has the Fermi level at the same method's conduction edge, counts F from ½F₂ and O from ½O₂ at rest, and has Kumagai and Oba's correction for a charge's images. A level (q/q′) is the Fermi level at which those charges' lowest forms tie. Unless they say otherwise, levels are counted from the same method's conduction edge in the perfect cell, with its atoms at rest, so a positive one is in the band. The valence edge is that cell's highest filled level, and a level under it means that the holes would rather be in the band. Two charges' forms may lie at different places, and what is calculated from both then includes the energy of that move. The edges are from a 2×2×2 mesh through Γ. Electrons that spread over more than a quarter of the atoms are the band's, and give no value. Atoms' charges and spins, lengths and harmonic wavenumbers are r²SCAN's, the last with all but the defect's own atoms held. A free energy adds the ideal gases, those atoms' modes and an O₂'s spin states, less the chosen O's three modes for each O of the film that those atoms include or replace, and no other change in the film's vibrations or edges. To see whether the glass itself had relaxed, each of r²SCAN's forms was undone and relaxed, which can miss a gain. A form one hop away wasn't, and may include one. It's the end of a hop that was recorded, and others may end lower. In, Ga and Zn count as bonded to O, F or N within 2.65, 2.35 and 2.5 Å, and to Cl within 0.35 more. Two anions are bonded within 2.1 Å, or 2.3 with Cl. A metal's count of O leaves out an added O₂. Its bond to O is broken or made if it passes that length by 0.15 Å on both sides. Coordinates are in Å from the middle of the defect's anions, or from the O that has most of a lone hole, as are a form's distances to the chosen site and to other forms. The film's change leaves out any atom that is added or taken out, with its bonds.", "film's_making": "The film is modelled by 7 cubic, periodic and stoichiometric cells of 162 atoms, with no surface and no hydrogen of their own. A learned potential cooled each from a melt, at 10 K/ps from 1,900 to 700 K, at no pressure. 3 more of this film's cells were dropped for beginning to crystallise. r²SCAN relaxed the cells to zero pressure, though a cube keeps a shear stress of about 1 GPa, and aged them: it put a vacancy (neutral, and +2) or a proton at each O, or a hydride beside each metal atom, relaxed, undid that and relaxed again, and kept any form that was over 0.04 eV lower with no O–O or metal–metal bond. A wider search can still find lower ones. A sputtered or ALD film isn't made so, and its structure may differ.", "known_errors": "At 30 sites of ten such defects in three compositions, r²SCAN's search was repeated with up to twice the starts and other random shakes. Of their 55 forms, 51 kept their energy within 0.05 eV. The other four differed by 0.3 to 0.5 eV (20 to 35% of r²SCAN's mean gap), two each way, so a search can miss a lower form. The two that fell were among the five traps beside F or Cl, so the level (+1/−1) may well be too high, there by 0.15 eV. In cells four times as large, relaxed again in r²SCAN at the lower cutoff and with no new search, 55 formation energies moved by 0.13 eV, and 39 levels by 0.12 (root mean squares; both about 9% of that gap). Those of charged added O, of two holes and of two trapped electrons moved by up to 0.5. At the same structures, 16 r²SCAN levels differed in VASP by 0.04 eV, and 47 formation energies by 0.08 (root mean squares; 3 and 6% of that gap). From each method's conduction edge, 27 two-electron levels of added O, and of N, F or Cl in an O's place, lay on average 0.60 eV higher in r²SCAN than in the RPA with G₀W₀'s edge, and 0.42 higher in HSE06 (20 and 14% of G₀W₀'s gap). DD-PBE0's and HISS's differed from the RPA's by 2 and 4% of it (root mean squares).", "lab_check": "No energy or level of this defect in an amorphous film was compared with a measurement, so those and their trends with composition are unchecked. In crystals, the enthalpies of making ZnF₂ and GaF₃ from their metals' oxides and F₂, with O₂ given off, were compared with measured ones, at 298 K and with r²SCAN's harmonic modes. HSE06's were 2.5% off (0.05 eV for each F; a root mean square), within our bar of 0.2 eV, r²SCAN's and DD-PBE0's 3%, and HISS's 6%. In crystalline In₂O₃ and ZnO, r²SCAN's search found no form that traps further electrons. That agrees with measured films of In₂O₃ and (Mg,Zn)O, in which F is a shallow donor, though most of their F gives no carrier. HSE06's gap of amorphous InGaZnO₄ is 21% under measured ones, and DD-PBE0's and HISS's are 8 to 9% over.", "cell": {"atoms": "In24 Ga12 Zn36 O90", "side_Å": 12.56, "film's_density_g/cm³": 6.06}, "site": "cell 1, site 117 (In2Zn), an O that was chosen at random, apart from its cell's others", "that_O_in_the_perfect_film": {"its_metals_(and_how_many_O_each_has)": "Zn at 1.89 Å (4 O), In at 2.05 Å (6 O), In at 2.12 Å (6 O)", "Bader_charge_e": -1.28, "electron's_potential_energy_over_the_mean_at_O_eV": 0.83, "atoms_within_3.5_Å_of_it_xyz": "O 0.00 0.00 0.00; Zn 1.73 0.41 0.64; In 0.51 -1.27 -1.53; In -1.25 0.03 1.71; O -1.29 2.16 1.31; O 0.57 0.59 -2.76; O -2.89 0.15 0.15; O 2.65 -0.63 -1.01; O 1.82 2.33 0.14; O 0.84 -2.95 -0.13; O -1.54 -2.00 1.88; O 0.34 0.24 3.15; In 0.92 2.55 -1.79; O -1.65 -1.50 -2.52; Zn -2.98 -1.35 -1.05; O 3.00 -0.65 1.58; Zn 0.39 3.26 1.13; In -2.73 2.11 -0.56"}, "cell's_gap_eV": {"r²SCAN": 0.93, "HSE06": 2.02, "DD-PBE0": 2.81, "HISS": 2.91, "HSE06, relaxed": 2.08}, "calculated_static_permittivity_in_the_correction": 14.4, "charges": [{"charge": "+1", "starting_structures": "26", "it_is": "a fluoride ion", "its_anions": [{"atom": "F", "its_metals_(and_how_many_O_each_has)": "Zn at 2.05 Å (4 O), In at 2.13 Å (5 O), In at 2.26 Å (5 O)", "Bader_charge_e": -0.79}], "from_the_chosen_site_Å": 0.06, "film's_change": {"furthest_move": "O by 0.51 Å", "move_over_0.5_Å": "1 O", "bonds_broken": "1 In–O", "bonds_made": "1 Zn–O"}, "atoms_within_3.5_Å_xyz": "F 0.00 0.00 0.00; Zn 1.72 0.52 0.98; In 0.63 -1.31 -1.56; In -1.31 0.13 1.83; O 0.62 0.59 -2.66; O -2.81 0.18 0.18; O -1.25 2.20 1.28; O 0.61 0.43 2.76; O 2.64 -0.59 -0.93; O 0.86 -2.81 -0.06; O 1.81 2.31 0.17; O -1.46 -1.91 1.92; O -1.56 -1.49 -2.44; In 0.98 2.62 -1.77; Zn -2.93 -1.33 -1.00", "its_own_atoms'_wavenumbers_cm⁻¹": [411, 300, 199], "formation_energy_eV": {"r²SCAN": -1.85, "HSE06": -1.68, "DD-PBE0": -1.35, "HISS": -1.34, "HSE06, relaxed": -1.65}, "of_which_the_images'_correction_in_r²SCAN_eV": 0.11, "to_add_for_a_free_energy_eV": {"against": "1 bar of F₂ and 0.2 bar of O₂", "100 °C": -0.06, "250 °C": -0.08}}, {"charge": "−1", "starting_structures": "42, of which 30 shared their charge with a band, or had no bond to hold it", "it_is": "a fluoride ion, with two electrons trapped near it", "its_anions": [{"atom": "F", "its_metals_(and_how_many_O_each_has)": "Zn at 2.01 Å (4 O), In at 2.21 Å (4 O), In at 2.27 Å (5 O)", "Bader_charge_e": -0.81}], "trapped_electrons": {"of_the_highest_filled_level": "In with 4 O has 18% (and gains 0.62 e), In with 4 O has 15% (and gains 0.40 e)", "closest_of_those_metals": "In–In at 3.03 Å, against 3.47 in the perfect film"}, "from_the_chosen_site_Å": 0.16, "film's_change": {"furthest_move": "O by 2.18 Å", "move_over_0.5_Å": "2 O and 2 Zn", "bonds_broken": "5 In–O and 1 Zn–O", "bonds_made": "6 Zn–O"}, "atoms_within_3.5_Å_xyz": "F 0.00 0.00 0.00; Zn 1.73 0.40 0.94; In 0.44 -1.54 -1.52; In -1.31 0.02 1.85; O 0.57 0.38 -2.64; O -1.24 2.07 1.32; O -2.80 0.02 0.18; O 0.63 0.31 2.74; O 1.84 2.19 0.17; O 2.60 -0.77 -0.94; O -1.39 -2.01 1.98; In 0.95 2.43 -1.77; O -1.66 -1.60 -2.50; In -2.72 1.99 -0.55; Zn 0.45 3.21 1.14; Zn -2.95 -1.50 -0.99", "its_own_atoms'_wavenumbers_cm⁻¹": [359, 322, 194], "trapped_electrons'_Kohn–Sham_level_from_the_conduction_edge_eV": {"r²SCAN": -0.35, "HSE06": -0.93, "DD-PBE0": -1.65, "HISS": -1.43, "HSE06, relaxed": -1.04}, "formation_energy_eV": {"r²SCAN": 0.57, "HSE06": 0.36, "DD-PBE0": 0.03, "HISS": 0.19, "HSE06, relaxed": 0.32}, "to_add_for_a_free_energy_eV": {"against": "1 bar of F₂ and 0.2 bar of O₂", "100 °C": -0.06}}], "between_the_charges'_forms_in_r²SCAN_Å": {"+1 and −1": 0.2}, "levels_from_the_conduction_edge_eV": {"(+1/−1)": {"r²SCAN": 1.21, "HSE06": 1.02, "DD-PBE0": 0.69, "HISS": 0.77, "HSE06, relaxed": 0.98}}, "stablest_of_these_charges_at_the_conduction_edge,_before_any_hop": {"r²SCAN": "+1", "HSE06": "+1", "DD-PBE0": "+1", "HISS": "+1", "HSE06, relaxed": "+1"}, "those_methods_agree_on_it": true, "formation_energy_of_this_site's_bare_vacancy,_before_any_settling_elsewhere,_by_charge_eV": {"+2": {"r²SCAN": 2.69, "HSE06": 2.83, "DD-PBE0": 3.54, "HISS": 3.93, "HSE06, relaxed": 2.89}, "0": {"r²SCAN": 3.36, "HSE06": 3.17, "DD-PBE0": 3.23, "HISS": 3.72, "HSE06, relaxed": 3.16}}, "energy_of_filling_it_from_½F₂,_with_electrons_at_the_conduction_edge_eV": {"from charge 0 to +1": {"r²SCAN": -5.21, "HSE06": -4.85, "DD-PBE0": -4.57, "HISS": -5.06, "HSE06, relaxed": -4.81}, "from charge +2 to +1": {"r²SCAN": -4.54, "HSE06": -4.51, "DD-PBE0": -4.89, "HISS": -5.27, "HSE06, relaxed": -4.54}}, "if_it_parts_into_that_vacancy_and_a_distant_ion": {"added_ions_compared_in_this_cell": 2, "formation_energy_of_the_lowest_at_−1_eV": {"r²SCAN": -2.96, "HSE06": -2.91, "DD-PBE0": -3.27, "HISS": -3.49, "HSE06, relaxed": -2.97}, "its_sum_with_the_neutral_vacancy's_eV": {"r²SCAN": 0.4, "HSE06": 0.27, "DD-PBE0": -0.05, "HISS": 0.23, "HSE06, relaxed": 0.2}, "that_sum_over_the_searched_form_at_−1_eV": {"r²SCAN": -0.17, "HSE06": -0.1, "DD-PBE0": -0.08, "HISS": 0.03, "HSE06, relaxed": -0.13}, "level_(+1/−1)_with_that_sum,_from_the_conduction_edge_eV": {"r²SCAN": 1.13, "HSE06": 0.97, "DD-PBE0": 0.65, "HISS": 0.78, "HSE06, relaxed": 0.92}, "note": "The bare vacancy is shallow in r²SCAN, so the band may take its electrons."}, "notes": ["At charge −1, in r²SCAN, the highest filled level lies within 0.55 eV of the conduction edge, so in a larger cell the band may take its electrons.", "At charge −1, the film doesn't go back once the defect is undone, but in r²SCAN stays 1.43 eV over where it began.", "In r²SCAN, HSE06, DD-PBE0, HISS and relaxed HSE06 it's a shallow donor here, unless the ion can leave its site behind, and this form at −1 is at most metastable."], "note_on_the_runs": "A run of rough relaxations has up to four, with the time of all and the steps of the longest.", "run_times": ["rough r²SCAN relaxations of a search, in our DFT code, 29 runs (162 atoms): 87 to 2,776 s each on 4 vCPUs (AMD EPYC, Intel Xeon).", "relaxations with a learned potential, and not DFT (162 atoms): 11 s on one shared H100.", "r²SCAN relaxation and single point, in our DFT code, 3 runs (162 atoms): 179 to 230 s each on 8 vCPUs (AMD EPYC).", "single points in HSE06, DD-PBE0, HISS, with the search for lower states, in our DFT code, 2 runs (162 atoms): 47 to 52 s each on one H100.", "HSE06 relaxation and single point, in our DFT code, 2 runs (162 atoms): 22 to 24 s each on one H100.", "r²SCAN force constants by finite differences, in our DFT code, 3 runs (162 atoms): 144 to 213 s each on 8 vCPUs (AMD EPYC).", "the molecule F₂ in each method, with its modes, in our DFT code (2 atoms): 148 s on 8 vCPUs (AMD EPYC).", "the molecule O₂ in each method, in our DFT code (2 atoms): 46 s on one H200.", "rough r²SCAN relaxations of a search, in our DFT code (162 atoms): 9 s on one H200.", "r²SCAN relaxation and single point, in our DFT code (162 atoms): 15 s on one H200.", "single points in HSE06, DD-PBE0, HISS, with the search for lower states, in our DFT code (162 atoms): 49 s on one H200.", "HSE06 relaxation and single point, in our DFT code (162 atoms): 23 s on one H200.", "single points in r²SCAN, HSE06, DD-PBE0, HISS, with the search for lower states, in our DFT code (162 atoms): 124 s on one H200.", "single points in HSE06, with the search for lower states, in our DFT code (162 atoms): 36 s on one H200."]}